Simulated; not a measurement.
{"fragment": "BH3", "formula": "BH3", "covered_by": "acac*, 3 in the cell, or 1.9 a nm²", "abbreviations": {"acac": "acetylacetonate, C5H7O2"}, "face": "Rh(111)", "about": "Part of a network of reactions for the thermal atomic layer deposition of Rh on itself. The slab was cut from the crystal at rev-vdW-DF2's lattice (a = 3.811 Å), and is 6.6 Å thick, with its lowest 50% of atoms held. In rev-vdW-DF2's tests of this slab with Cl, CO and an adatom, a finer k-mesh than the energies' moved an energy of adsorption by up to 0.01 eV (0.6%), a wider cell (where the site was the same) by 0.04 eV (2.1%), and more held layers by 0.06 eV (3.0%), where the percentages are of those energies' mean size. The clean slab has no moment in rev-vdW-DF2, but r²SCAN+rVV10 has a magnetic state that is 3 meV an atom lower, which isn't used.", "method": "Plane-wave PAW DFT in our DFT code. rev-vdW-DF2 made the structures and vibrations, from starts that learned potentials proposed, and r²SCAN+rVV10, optB88-vdW and RPBE are single points on those structures. optB88-vdW is close kin to rev-vdW-DF2, so their agreement shows little. RPBE has no dispersion, so it binds large fragments too weakly, to the slab and to each other. A star marks what is adsorbed. Energies are electronic, with no zero-point energy unless they say so. PET-MAD ran with D3 dispersion. The slab is Rh100, with its lowest 50 atoms held, in a cell of 1.57 nm² by 25 Å, with a dipole correction. Its k-mesh is 2×2 shifted for structures and 3×3 for energies, which are extrapolated from a Gaussian smearing of 0.2 eV. Each energy had a search for lower electronic states. rev-vdW-DF2's also tested for a magnet, and the other methods have spin only where it found one. In a bond or a structure the slab's atoms are marked (s) and the layer's (l), and z is from the slab's highest atom under the layer alone. Atoms count as bonded within 1.22 times the sum of their covalent radii plus 0.1 Å, and hollows of different stacking aren't told apart. Wavenumbers are with the slab held still, so by the reduced mass the stretch of a bond to one of its atoms is too low, by up to about half where that atom is much the lighter. The layer is held still too, so the stretch of a heavy atom's bond to one of its light atoms can be several times too low. The layer's copies are spectators, and whatever the equation names is added to them. Every structure has that same count, which stay whole on the slab but are arranged anew, and its energy is taken against the layer alone, as its own search arranged it, which needn't be the lowest way. What is added can squeeze the spectators into the rest of a small cell, which can cost more than on a wide face at this coverage. Only a metal atom that is added, bare or in a complex, may bond to spectators, and not if one of its ligands is their like. Any other bond to one counts as another species, and so as another step. Whether such a layer would form, or last at a process's temperature, isn't tested here.", "the_layer_alone_in_rev-vdW-DF2": {"copies_by_their_bonds": {"C to 1 Rh (×3); O to 1 Rh; O to 2 Rh": 3}}, "known_errors": ["Against 9 binding energies of H, O and small molecules on Ru, Rh and Ir, derived from measurements, the mean absolute error was 0.33 eV (29% of the mean size) in rev-vdW-DF2, 0.49 (43%) in r²SCAN+rVV10, 0.33 (29%) in optB88-vdW and 0.29 (25%) in RPBE. In rev-vdW-DF2, all of them were too strong. RPBE's error is mostly that of NH₃ and two alkanes, which it binds too weakly or not at all. In rev-vdW-DF2, 7 differences between them of over 0.2 eV (0.61 on average) were 25% off, and 100% had the right sign. So rev-vdW-DF2 missed our pass mark (0.2 eV and 25%, with differences under 50% off and 85% right in sign). Trends between faces are barely tested. No measured case had a halogen, a precursor or a large ligand, or was on Mo or a compound.", "That check is of clean faces. Among spectators only two values were checked, water's binding among O on Ru and CO's barrier to burning among O on Rh (with 0.44 of a layer, against the measured 0.5), and the mean absolute error was 0.18 eV (20% of the mean size) in rev-vdW-DF2, 0.33 (37%) in r²SCAN+rVV10, 0.18 (21%) in optB88-vdW and 0.27 (30%) in RPBE. These are too few for a pass.", "A lower arrangement may exist. A fragment that is no step's reactant has seldom had such a start.", "Of 161 random states and tops on covered faces, a search twice as long from another seed found one lower by over 0.1 eV for 29 (18%), by 1.12 eV at most, and only a higher one for 25. It found one for 1 of the 2 that had none.", "In 14 random cases with no spin in the narrower cells, VASP's r²SCAN+rVV10 gave the saddles' heights over their two ends within 0.008 eV of this program's on average (1.0% of their mean size), and 0.04 eV at worst."], "search": "The learned potential PET-MAD relaxed 73 starts, and then 32 changes to the lowest. Some were set aside, as it bonded to a spectator (6 starts); it broke up (4 starts). Another learned potential relaxed the lowest again. DFT relaxed 4 of the proposed structures.", "reaction": "BH3(g) → BH3*", "its_energy_eV": {"covered": {"rev-vdW-DF2": -2.55, "r²SCAN+rVV10": -2.85, "optB88-vdW": -2.36, "RPBE": -1.83, "range": "1.02 eV, 43% of their mean size (0.49 eV without RPBE)", "signs": "agree"}, "clean": {"rev-vdW-DF2": -2.69, "r²SCAN+rVV10": -3.05, "optB88-vdW": -2.44, "RPBE": -2.04}}, "rise_from_the_clean_face_eV": {"rev-vdW-DF2": 0.14, "r²SCAN+rVV10": 0.2, "optB88-vdW": 0.08, "RPBE": 0.21, "range": "0.13 eV, 83% of their mean size (0.12 eV without RPBE)", "signs": "agree"}, "in_rev-vdW-DF2": {"bonded": "B to 3 Rh; H to 1 Rh (×3)", "bonded_on_the_clean_face": "B to 3 Rh; H to 1 Rh (×3)", "bonds_to_the_slab_Å": {"B1–Rh(s)": [2.13, 2.13, 2.14], "H2–Rh(s)": [1.86], "H3–Rh(s)": [1.82], "H4–Rh(s)": [1.85]}, "own_bonds_Å": {"B1–H2": 1.29, "B1–H3": 1.3, "B1–H4": 1.3}, "bader_charge_e": -0.12, "bader_charges_e": {"B1": 1.1, "H2": -0.41, "H3": -0.41, "H4": -0.41}, "work_function_eV": {"the_layer_alone": 4.37, "with_it": 4.34}, "wavenumbers_cm-1": "355 364 459 531 566 616 871 898 1156 1865 1922 1950", "to_the_nearest_spectators_Å": ["H3–H(l) 2.27", "H2–O(l) 3.08", "H4–O(l) 3.13"], "structure_Å": "B1 0.00 0.00 1.34; H2 0.03 -1.23 1.73; H3 1.06 0.66 1.71; H4 -1.08 0.61 1.71; Rh(s) 0.04 -1.57 -0.10; Rh(s) -1.35 0.78 -0.11; Rh(s) 1.39 0.80 -0.08; H(l) 2.72 0.30 3.20; O(l) -1.71 -3.78 1.91; O(l) -2.52 3.39 1.91"}, "notes": ["Some of the clean face's values are from a cell of another width."], "run_times": ["a search for a fragment's layers with the learned potential PET-MAD (226 atoms): 5,466 s on 16 vCPUs (AMD EPYC).", "anneals by molecular dynamics, and relaxations with a learned potential, and not DFT (142 atoms): 129 s on one shared H100.", "relaxations with a learned potential, and not DFT, 2 runs (142 to 146 atoms): 2 s each on one shared H100.", "rev-vdW-DF2 relaxation of a slab in our DFT code, 8 runs (142 to 146 atoms): 173 to 558 s each on 16 vCPUs (AMD EPYC, Intel Xeon).", "a run of our DFT code that needed more memory (142 atoms): 953 s on 16 vCPUs (AMD EPYC).", "rev-vdW-DF2 single point on a slab in our DFT code, with a search for lower electronic states (142 atoms): 484 s on 32 vCPUs (AMD EPYC).", "a search for a fragment's poses with the learned potential PET-MAD (104 atoms): 217 s on 16 vCPUs (AMD EPYC).", "a search for a fragment's poses among spectators with the learned potential PET-MAD (146 atoms): 884 s on 16 vCPUs (Intel Xeon).", "rev-vdW-DF2 single point on a slab in our DFT code, with a search for lower electronic states, 3 runs (142 to 146 atoms): 87 to 1,842 s each on 16 vCPUs (AMD EPYC, Intel Xeon).", "r²SCAN+rVV10 single point on a slab in our DFT code, with a search for lower electronic states, 2 runs (142 to 146 atoms): 516 to 1,356 s each on 16 vCPUs (AMD EPYC, Intel Xeon).", "optB88-vdW single point on a slab in our DFT code, with a search for lower electronic states, 2 runs (142 to 146 atoms): 153 to 643 s each on 16 vCPUs (AMD EPYC, Intel Xeon).", "RPBE single point on a slab in our DFT code, with a search for lower electronic states, 2 runs (142 to 146 atoms): 99 to 143 s each on 16 vCPUs (AMD EPYC).", "rev-vdW-DF2 force constants of an adsorbate by finite differences in our DFT code (146 atoms): 1,285 s on 16 vCPUs (Intel Xeon)."]}